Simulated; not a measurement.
{"formula": "Ni2Ir", "space_group": "Immm", "property": "electric field gradients and quadrupole couplings", "method": {"name": "r²SCAN", "program": "our DFT code", "known_error": "These runs use our DFT code's usual PAW data, as the ground state did."}, "notes": ["The gradients are for atoms at rest. Vzz is the tensor's principal value of largest size. A coupling is the size of eQVzz/h, for the isotope's tabulated quadrupole moment Q (Stone, IAEA, INDC(NDS)-0833, 2021).", "Spin–orbit coupling is left out, which can move the gradients at and beside Ir. In our tests it moved some heavy elements' by next to nothing, and Bi's in Bi₂Se₃ by over half.", "The gradients are those of the magnetic state, whose order, uneven filling of the orbitals or slight distortion can give a site a gradient or an asymmetry that the structure's symmetry forbids. Where it makes a site's atoms differ, the largest is given. An NQR line leaves out the hyperfine field of that order, which would split it.", "The remaining notes are on the crystal's structure and ground state.", "The magnetic orders were compared without spin–orbit coupling, which is strong on Ir, and can change which is lowest.", "r²SCAN can give a metal moments that are too large, or that the real one lacks, and can choose the wrong order."], "caution": "Some of these results are doubtful; see the notes after them.", "values": {"sites": {"Ni": {"Vzz_1e21_V_per_m2": 1.48, "asymmetry": 0.97, "isotope": "61Ni", "quadrupole_coupling_size_MHz": 5.78, "highest_NQR_line_MHz": 3.32}, "Ir": {"Vzz_1e21_V_per_m2": -6.88, "asymmetry": 0.24, "Vzz_axis": "along a (towards a neighbouring Ir)", "isotope": "191Ir", "quadrupole_coupling_size_MHz": 136, "highest_NQR_line_MHz": 68.6}}}, "structure": {"cell": {"a": 2.605, "b": 3.62, "c": 7.633}, "sites": [["Ni", "4i", 0, 0, 0.3331], ["Ir", "2a", 0, 0, 0]], "relaxed_in": "r²SCAN", "starting_structure": "a calculated one from the Alexandria database"}, "ground_state": {"method": "r²SCAN", "program": "our DFT code", "energy_above_hull_meV_per_atom": 33, "magnetic_order": "ferromagnetic"}, "notes_on_the_results": {"notes": ["By Löwdin's projections in our DFT code, Ir's d orbitals hold 8.04 electrons, and dxy + dx²−y² − (dxz + dyz)/2 − dz² is +0.10, with z along the axis of Vzz. These counts move charge from anions to cations, so they compare only between sites with like neighbours, and to about 0.03 electron. A positive imbalance makes Vzz more positive, but uneven p orbitals, which aren't counted, often outweigh it.", "The gradient at Ir is less sure than the known error says.", "The gradient at Ni is less sure than the known error says. In our repeats of gradients over 0.3 × 10²¹ V/m² that passed our other checks, our DFT code's and VASP's sizes differed by over a quarter at 17 of 48 sites of Ni, against 4% of the sites of most other elements.", "At Ni, a coarser mesh of k-points may change the gradient by up to a quarter, or by 0.04 × 10²¹ V/m² where it is small.", "Where the asymmetry is near 1, Vzz's sign and axis say little."]}, "run_times": {"this_property": ["Our DFT code, r²SCAN single point with electric field gradients (3 atoms, 30,375 k-points, spin-polarised): 4.9 min on 16 vCPUs (Intel Xeon).", "Our DFT code, r²SCAN single point with electric field gradients on a coarser k-mesh as a check (3 atoms, 11,664 k-points, spin-polarised): 64 s on 16 vCPUs (Intel Xeon).", "Our DFT code, r²SCAN single point (3 atoms, 6,000 k-points, spin-polarised): 30 s on 16 vCPUs (AMD EPYC).", "Together these used 1.7 vCPU-hours."]}}